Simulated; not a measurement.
{"formula": "Ca2MnIr3Ge4", "space_group": "P-4m2", "property": "vacancy", "of": {"defect": "Ca vacancy", "charge": 0}, "method": {"name": "r²SCAN supercell, relaxed in a fixed cell", "program": "dft", "known_error": "In 25 pure metals the vacancy's energy was 0.3 eV from the measured one on average and up to 1.1 eV off; no alloy or metallic compound was checked, and of magnetic compounds only two oxides, whose O vacancies were 0.3 and 0.9 eV too high."}, "notes": ["It is in an antiferromagnetic supercell of 60 atoms that repeats every 9.3 Å.", "In the compound the chemical potential of Ca is at most its element's, and wherever it is lower, the vacancy costs less by as much.", "The values leave out spin–orbit coupling.", "The remaining notes are on the crystal's structure and ground state.", "r²SCAN can give a metal moments that are too large, or that the real one lacks, and can choose the wrong order."], "caution": "The crystal's structure or ground state is in some doubt; see the notes after the results.", "structure": {"cell": {"a": 4.148, "c": 10.54}, "sites": [["Ca", "2g", 0, 0.5, 0.2518], ["Mn", "1a", 0, 0, 0], ["Ir", "1b", 0.5, 0.5, 0], ["Ir", "2g", 0, 0.5, 0.6273], ["Ge", "1c", 0.5, 0.5, 0.5], ["Ge", "1d", 0, 0, 0.5], ["Ge", "2g", 0, 0.5, 0.8624]], "relaxed_in": "r²SCAN", "starting_structure": "a calculated one from the Alexandria database"}, "values": {"formation_energy_with_its_atom_put_in_its_element_eV": 3.49, "the_same_with_no_atom_moved_eV": 3.6, "element_as": "fcc Ca (space group Fm-3m)", "change_of_net_moment_muB": 0.3}, "ground_state": {"method": "r²SCAN", "program": "dft", "energy_above_hull_meV_per_atom": 71, "magnetic_order": "antiferromagnetic"}, "notes_on_the_results": {"notes": ["A magnetic order or a slight distortion makes its Ca atoms unlike, and this is the cheapest that was calculated.", "Relaxing moves the nearest atoms: 8 Ge by between 0.05 Å inwards and 0.07 Å outwards; 6 Ir by between 0.12 Å inwards and 0.01 Å outwards; 2 Mn by 0.03 Å inwards.", "A learned potential (PET-OMat) gave DFT its first guesses, and found no other low minimum by pushing the atoms around this vacancy. Also relaxed: another Ca, 0.02 eV higher (its largest move is Ir's 0.17 Å).", "The remaining notes are on the crystal's structure and ground state.", "In its magnetic order, a distortion shifts atoms by up to 0.01 Å, which is averaged out in the structure that is given."]}, "run_times": {"this_property": ["The learned potential PET-OMat, relaxations of a supercell with a vacancy (59 atoms, 2 defect positions): 44 s on 16 vCPUs (Intel Xeon).", "r²SCAN relaxation in a fixed cell, 3 runs (16 k-points, spin-polarised): from 3.1 min (59 atoms, 5 steps) to 5.5 min (59 atoms, 6 steps) on 16 vCPUs (Intel Xeon), summing to 12 min.", "r²SCAN single point, 7 runs (spin-polarised): from 53 s (20 atoms, 48 k-points) to 13 min (59 atoms, 150 k-points) on 16 vCPUs, summing to 44 min.", "Together these used 15 vCPU-hours.", "Its runs, timed or not, include those on the perfect crystal, but not any shared ones behind its element's energy."]}}